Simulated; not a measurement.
{"formula": "Li2CaSn", "space_group": "Fm-3m", "property": "Mössbauer parameters", "of": {"nucleus": "119Sn"}, "method": {"name": "r²SCAN", "program": "dft", "known_error": "In our tests its isomer shifts missed 27 measured ones by 0.12 mm/s on average, and its splittings were typically a quarter off, and too large for tin(II)."}, "notes": ["The parameters are for atoms at rest. Velocities are for the γ ray of 23.87 keV.", "The isomer shift is against CaSnO₃ or SnO₂, from the density at the nucleus by a straight line that is fitted to the measured shifts of 27 sites. How well it ranks similar crystals hasn't been tested.", "The values leave out spin–orbit coupling."], "caution": "The crystal's structure or ground state is in some doubt; see the notes after the results.", "structure": {"cell": {"a": 6.919}, "sites": [["Li", "8c", 0.25, 0.25, 0.25], ["Ca", "4a", 0, 0, 0], ["Sn", "4b", 0.5, 0.5, 0.5]], "relaxed_in": "r²SCAN", "starting_structure": "a calculated one from the Materials Project"}, "values": {"sites": {"Sn": {"isomer_shift_mm_per_s": 1.63, "quadrupole_splitting_mm_per_s": 0}}}, "ground_state": {"method": "r²SCAN", "program": "dft", "energy_above_hull_meV_per_atom": 0, "magnetic_order": "none"}, "notes_on_the_results": {"notes": ["By Löwdin's projections, Sn's valence shell holds 1.42 s and 3.99 p electrons. These counts move charge from anions to cations, so they compare only between sites with like neighbours, and to about 0.03 electron. In a few test crystals an s electron was worth about +3.6 mm/s of shift, and a p electron −0.4.", "The remaining notes are on the crystal's structure and ground state.", "The ground state's bands, in r²SCAN, touch or overlap only slightly, and that functional can close a real gap."]}, "run_times": {"this_property": ["r²SCAN single point with electric field gradients, 2 runs (4 atoms): 8 s (17×17×17 k-mesh) and 16 s (23×23×23 k-mesh) on 4 vCPUs (Intel Xeon).", "r²SCAN single point (4 atoms, 14×14×14 k-mesh): 3 s on 4 vCPUs (AMD EPYC).", "Together these used 1.8 vCPU-minutes."]}}